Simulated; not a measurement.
{"formula": "Ho4FeGa12", "space_group": "Im-3m", "property": "magnetic ground state among collinear orders", "method": {"name": "r²SCAN", "program": "our DFT code", "known_error": "On metals of V to Ni other than oxides and halides in our tests, it told rightly whether a magnet has a net moment or is an antiferromagnet in 82 of 96, made strong magnets' net moments 14% too large on average, and gave moments to 13 of 22 that have no magnetic order. Its competing phases and elements may have used one too. Put on one zero, their energies agreed within 0.13 meV per atom in nine of ten, but about one magnetic run in fifty ended in another state."}, "notes": ["The moments are spins alone, and a site's is that within a sphere whose radius is about 0.4 of its atom's shortest bond.", "Moments that are too large can reverse the polarisation's sign, as they do in iron.", "Ho is calculated as trivalent, with its 4f electrons held in the core, so their moment and levels are left out. Its PAW file is pslibrary's, regenerated with an added f projector that was set by agreement with VASP.", "r²SCAN puts the magnetic metals Cr, Fe and Co too low in energy beside many of their compounds, so one that has been made can seem unstable, most of all where that element is among its competing phases.", "In our tests r²SCAN made most magnetic metals' net moments too large, a few by over half. A weak moment can be several times too large, and even a large one may not be real."], "caution": "Some of these results are doubtful; see the notes after them.", "structure": {"cell": {"a": 8.501}, "sites": [["Ho", "8c", 0.25, 0.25, 0.25], ["Fe", "2a", 0, 0, 0], ["Ga", "12d", 0.25, 0, 0.5], ["Ga", "12e", 0.2893, 0, 0]], "relaxed_in": "r²SCAN", "starting_structure": "a measured one from the Crystallography Open Database"}, "values": {"magnetic_order_without_4f_moments": "ferromagnetic", "kind_of_order_is_decided_in_this_method": true, "net_moment_without_4f_moments_μB_per_formula_unit": 1.85, "magnetisation_without_4f_moments_T": 0.07, "site_moments_without_4f_moments_μB": {"Fe": 2.32}, "spin_polarisation_at_fermi_level_percent_without_4f_moments": -40, "list_of_orders": [{"order": "parallel spins", "energy_meV_per_magnetic_atom": 0}, {"order": "spins opposed in half of the Fe–Fe pairs at 7.36 Å", "energy_meV_per_magnetic_atom": 21}, {"order": "spins opposed in 1/4 of the Fe–Fe pairs at 7.36 Å", "energy_meV_per_magnetic_atom": 35}, {"order": "spins opposed in all of the Fe–Fe pairs at 7.36 Å", "energy_meV_per_magnetic_atom": 54}]}, "measured": ["The measured magnetic order of its Ho atoms is antiferromagnetic, from the magnetic susceptibility, on flux-grown crystals, at low temperature (Drake et al., Inorganic Chemistry, 2010). The calculation holds the 4f electrons of Ho in the core, and so leaves out their moments.", "A real order can be non-collinear, or repeat over a longer distance than any of the few arrangements that are calculated."], "ground_state": {"method": "r²SCAN", "program": "our DFT code", "energy_above_hull_meV_per_atom": 2}, "notes_on_the_results": {"notes": ["By their coarse meshes of k-points, the list's energies can be several meV off.", "The polarisation is averaged over about 0.1 eV, and is negative since it favours the minority spin.", "This is the lowest state found from eight collinear starts. The list's distances and energies, per Fe, are from rougher runs with fewer k-points, on the structure relaxed from parallel spins. With the two compared states relaxed and with the full k-points, the best other state lies 31 meV per Fe higher. The list leaves out the state without moments, which lies at +530."]}}